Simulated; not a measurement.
{"formula": "Ni6PdCu5", "space_group": "Immm", "property": "relaxed structure and formation energy", "method": {"name": "r²SCAN", "program": "dft", "known_error": "On magnetic metals in our tests, it missed measured formation enthalpies by 0.08 eV per atom and volumes by 2% on average. Its competing phases and elements may have used any of our builds. Put on one zero, their energies agreed within 0.13 meV per atom in nine of ten, but about one magnetic run in fifty ended in another state."}, "notes": ["A learned potential took the relaxation's first steps, and DFT finished it. No distortion of lower symmetry was looked for, except any that an order of spins or orbitals brings, so the crystal may be unstable against one.", "The hull is built from a list of measured and predicted phases of these elements, in the same method. Most of those were relaxed by a learned potential and then loosely by DFT, which in a few left the potential's cell as it was.", "In our tests the cohesive energies of 22 transition metals missed by 0.4 eV per atom on average, and a compound carries its elements' errors in proportion.", "The states at the Fermi level are averaged over about 0.1 eV.", "A label such as Ni1 counts that element's sites, in the structure's order.", "The formation energy is relative to ferromagnetic fcc Ni, fcc Pd (ferromagnetic in r²SCAN, unlike the real metal; the moments lower that metal by about 10 meV per Pd atom) and fcc Cu.", "Our list of phases has no other structure of this formula, so none was compared.", "r²SCAN can give a metal moments that are too large, or that the real one lacks, and can choose the wrong order."], "structure": {"cell": {"a": 3.528, "b": 7.181, "c": 10.652}, "sites": [["Ni", "4g", 0, 0.2562, 0], ["Ni", "8l", 0, 0.2474, 0.3314], ["Pd", "2b", 0, 0.5, 0.5], ["Cu", "2c", 0.5, 0.5, 0], ["Cu", "4i", 0, 0, 0.1713], ["Cu", "4j", 0.5, 0, 0.3335]], "relaxed_in": "r²SCAN", "before_relaxation": {"source": "a calculated one from the Alexandria database", "space_group": "Immm", "cell": {"a": 3.582, "b": 7.296, "c": 10.715}, "sites": [["Ni", "4g", 0, 0.2557, 0], ["Ni", "8l", 0, 0.2472, 0.3317], ["Pd", "2b", 0, 0.5, 0.5], ["Cu", "2c", 0.5, 0.5, 0], ["Cu", "4i", 0, 0, 0.171], ["Cu", "4j", 0.5, 0, 0.3336]]}}, "values": {"formation_energy_eV_per_atom": 0.07, "energy_above_hull_meV_per_atom": 104, "cohesive_energy_eV_per_atom": 4.22, "band_gap_eV": 0.0, "states_at_fermi_level_per_eV_per_atom": 0.98, "unenhanced_sommerfeld_coefficient_mJ_per_K2_per_mol_of_atoms": 2.3, "density_g_per_cm3": 9.55, "volume_Å3_per_atom": 11.25, "magnetic_order": "ferromagnetic", "kind_of_order_is_decided_in_this_method": true, "net_moment_μB_per_formula_unit": 3.23, "dimensions_of_bonding": 3, "is_polar": false, "nearest_neighbours_Å": {"Ni–Cu": 2.46, "Cu–Cu": 2.47, "Pd–Cu": 2.54}, "neighbours": {"Ni1": "6 Cu (4 at 2.49 and 2 at 2.59 Å), 4 Ni at 2.52 Å and 2 Pd at 2.55 Å [cuboctahedron]", "Ni2": "7 Cu (1 at 2.46, 2 at 2.50 and 4 at 2.53 Å), 4 Ni (2 at 2.47 and 2 at 2.52 Å) and 1 Pd at 2.55 Å [cuboctahedron]", "Pd": "4 Cu at 2.54 Å and 8 Ni at 2.55 Å [cuboctahedron]", "Cu1": "8 Ni (4 at 2.49 and 4 at 2.53 Å) and 4 Cu at 2.50 Å [cuboctahedron]", "Cu2": "8 Ni (2 at 2.46, 4 at 2.53 and 2 at 2.59 Å), 2 Cu at 2.47 Å and 2 Pd at 2.54 Å [cuboctahedron]", "Cu3": "4 Cu (2 at 2.47 and 2 at 2.50 Å) and 8 Ni (2 at 2.49, 4 at 2.50 and 2 at 2.53 Å) [cuboctahedron]"}, "shortest_distances_of_other_pairs_Å": {"Pd–Pd": 3.53}, "lowest_mixture_of_other_formulas": [{"formula": "Ni", "share_of_atoms": 0.5}, {"formula": "PdCu3", "space_group": "P4/mmm", "share_of_atoms": 0.333, "formation_energy_eV_per_atom": -0.102, "structure_is_from": "the Materials Project"}, {"formula": "Cu", "share_of_atoms": 0.167}], "energy_above_that_mixture_meV_per_atom": 104}, "run_times": {"relaxation_and_ground_state": ["The learned potential PET-OMat, first guess at the structure, which DFT may not use (12 atoms): 12 s on 4 vCPUs (Intel Xeon).", "r²SCAN single point, 2 runs (12 atoms): 28 s (324 k-points, light settings) and 35 s (80 k-points, spin-polarised) on 4 vCPUs (Intel Xeon).", "r²SCAN single point, 37 runs (spin-polarised): from 12 s (12 atoms, 324 k-points, light settings) to 76 s (24 atoms, 216 k-points, light settings) on 16 vCPUs (Intel Xeon), summing to 22 min.", "r²SCAN single point (24 atoms, 216 k-points, spin-polarised, light settings): 34 s on 32 vCPUs (Intel Xeon).", "r²SCAN relaxation, 5 runs (spin-polarised): from 41 s (24 atoms, 162 k-points, 5 steps) to 62 s (12 atoms, 288 k-points, 5 steps) on 16 vCPUs (Intel Xeon), summing to 4.1 min.", "r²SCAN single point (24 atoms, 216 k-points, spin-polarised, light settings): 1.9 min on 16 vCPUs (Intel Xeon).", "r²SCAN single point with band energies (12 atoms, 768 k-points, bands at 306 k-points, spin-polarised): 67 s on 16 vCPUs (Intel Xeon).", "Together these used 8.3 vCPU-hours."]}}